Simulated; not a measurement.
{"formula": "Li3MnAl2O6", "space_group": "P-1", "property": "electric field gradients and quadrupole couplings", "method": {"name": "r²SCAN+U (U = 1.7 eV on Mn)", "program": "dft", "known_error": "In our tests on 74 crystals, none a known magnet or with a U, 83 quadrupole couplings lay typically 10% from the measured ones, but small ones can be far off, and in four salts with nearly degenerate d orbitals Fe's Mössbauer splittings were mostly 1.6 to 3 times too large."}, "notes": ["The gradients are for atoms at rest. Vzz is the tensor's principal value of largest size. A coupling is the size of eQVzz/h, for the isotope's tabulated quadrupole moment Q (Stone, IAEA, INDC(NDS)-0833, 2021). A site's number counts its element's sites in the structure's order.", "The gradients are those of the magnetic state, whose order, uneven filling of the orbitals or slight distortion can give a site a gradient or an asymmetry that the structure's symmetry forbids. Where it makes a site's atoms differ, the largest is given. An NQR line leaves out the hyperfine field of that order, which would split it.", "The remaining notes are on the crystal's structure and ground state.", "In our tests on oxides, the gap in r²SCAN with a U missed measured ones by 0.5 eV on average, and was about as often too wide as too narrow.", "r²SCAN+U can choose the wrong magnetic order, or give one to a crystal that really has none."], "caution": "Some of these results are doubtful; see the notes after them.", "structure": {"cell": {"a": 5.219, "b": 5.837, "c": 7.722, "alpha": 89.78, "beta": 79.71, "gamma": 89.33}, "sites": [["Li", "2i", 0.0038, 0.1591, 0.2564], ["Li", "2i", 0.1626, 0.6658, 0.4182], ["Li", "2i", 0.3292, 0.8464, 0.0984], ["Mn", "2i", 0.4965, 0.3299, 0.2406], ["Al", "2i", 0.1598, 0.3237, 0.9181], ["Al", "2i", 0.3289, 0.1669, 0.5858], ["O", "2i", 0.0258, 0.1774, 0.7526], ["O", "2i", 0.1713, 0.638, 0.9221], ["O", "2i", 0.1995, 0.3209, 0.4167], ["O", "2i", 0.3197, 0.1819, 0.073], ["O", "2i", 0.3462, 0.8543, 0.5798], ["O", "2i", 0.4755, 0.3291, 0.7417]], "relaxed_in": "r²SCAN+U (U = 1.7 eV on Mn)", "starting_structure": "a calculated one from the Materials Project"}, "values": {"sites": {"Li1": {"Vzz_1e21_V_per_m2": 0.126, "asymmetry": 0.24, "isotope": "7Li", "quadrupole_coupling_size_MHz": 0.122, "highest_NQR_line_MHz": 0.062}, "Li2": {"Vzz_1e21_V_per_m2": -0.035, "asymmetry": 0.77, "isotope": "7Li", "quadrupole_coupling_size_MHz": 0.034, "highest_NQR_line_MHz": 0.019}, "Li3": {"Vzz_1e21_V_per_m2": 0.162, "asymmetry": 0.29, "isotope": "7Li", "quadrupole_coupling_size_MHz": 0.157, "highest_NQR_line_MHz": 0.08}, "Mn": {"Vzz_1e21_V_per_m2": 6.28, "asymmetry": 0.24, "isotope": "55Mn", "quadrupole_coupling_size_MHz": 50.1, "highest_NQR_line_MHz": 14.9}, "Al1": {"Vzz_1e21_V_per_m2": -2.19, "asymmetry": 0.77, "Vzz_axis": "at 35° to its shortest bond (to O)", "isotope": "27Al", "quadrupole_coupling_size_MHz": 7.76, "highest_NQR_line_MHz": 2.13}, "Al2": {"Vzz_1e21_V_per_m2": 0.49, "asymmetry": 0.97, "Vzz_axis": "at 64° to its shortest bond (to O)", "isotope": "27Al", "quadrupole_coupling_size_MHz": 1.73, "highest_NQR_line_MHz": 0.461}, "O1": {"Vzz_1e21_V_per_m2": 2.41, "asymmetry": 0.22, "isotope": "17O", "quadrupole_coupling_size_MHz": 1.49, "highest_NQR_line_MHz": 0.443}, "O2": {"Vzz_1e21_V_per_m2": 4.69, "asymmetry": 0.78, "isotope": "17O", "quadrupole_coupling_size_MHz": 2.9, "highest_NQR_line_MHz": 0.796}, "O3": {"Vzz_1e21_V_per_m2": 5.4, "asymmetry": 0.38, "isotope": "17O", "quadrupole_coupling_size_MHz": 3.34, "highest_NQR_line_MHz": 0.975}, "O4": {"Vzz_1e21_V_per_m2": 5.7, "asymmetry": 0.77, "isotope": "17O", "quadrupole_coupling_size_MHz": 3.53, "highest_NQR_line_MHz": 0.969}, "O5": {"Vzz_1e21_V_per_m2": 3.22, "asymmetry": 0.59, "isotope": "17O", "quadrupole_coupling_size_MHz": 1.99, "highest_NQR_line_MHz": 0.564}, "O6": {"Vzz_1e21_V_per_m2": 3.73, "asymmetry": 0.41, "isotope": "17O", "quadrupole_coupling_size_MHz": 2.31, "highest_NQR_line_MHz": 0.672}}}, "ground_state": {"method": "r²SCAN+U", "program": "dft", "energy_above_hull_meV_per_atom": 55, "magnetic_order": "ferromagnetic", "kind_of_order_is_decided_in_this_method": false}, "notes_on_the_results": {"notes": ["By Löwdin's projections, Al1's p orbital along the axis of Vzz holds 0.45 electrons, and the two across it 0.43 each on average; Al2's p orbital along the axis of Vzz holds 0.44 electrons, and the two across it 0.44 each on average. These counts move charge from anions to cations, so they compare only between sites with like neighbours, and to about 0.03 electron. In our tests an imbalance of under 0.2 electron followed the gradient poorly.", "Where the asymmetry is near 1, Vzz's sign and axis say little.", "The remaining notes are on the crystal's structure and ground state.", "The magnetic order is undecided, since the lowest states are too close to rank with confidence.", "The gap depends on the order: in r²SCAN+U and on the same k-points, another state, with opposed spins and no net moment, has a gap that is 0.15 eV wider.", "The electrons with a U may settle in several states, and this is the lowest that a search found in this cell."]}, "run_times": {"this_property": ["r²SCAN+U single point with electric field gradients (24 atoms, 192 k-points, spin-polarised): 49 s on 16 vCPUs (Intel Xeon).", "r²SCAN+U single point (24 atoms, 192 k-points, spin-polarised): 22 s on 16 vCPUs (AMD EPYC).", "Together these used 19 vCPU-minutes."]}}